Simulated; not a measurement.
{"formula": "Y3Co2Zn4", "space_group": "C2/m", "property": "magnetocrystalline anisotropy and orbital moments", "method": {"name": "r²SCAN with spin–orbit coupling, in the projected form, by second variation, summed by tetrahedra", "program": "dft", "known_error": "On 20 ferromagnetic metals in our tests, given their measured structures and orders, it had the measured easy direction for 16 and the anisotropy constant within a factor of two for 10, but another order can reverse its sign. r²SCAN has no unique form for spins that can tilt. On 60 random magnets with small cells, in the DFT code but with smearing, older PAW data and coarser k-meshes, the spin–orbit part in its multicollinear form, which we trust less, differed from the projected form's by a median of 21%, and had the other sign for 6. In the projected form, second variation came within 10% of self-consistent runs for 56 of the 58 of those that had both."}, "notes": ["The anisotropy is for 0 K, and includes the dipolar energy. We haven't tested the orbital moments against measurements.", "An element's sites are numbered as they come in the structure.", "The remaining notes are on the crystal's structure and ground state.", "r²SCAN puts the magnetic metals Cr, Fe and Co too low in energy beside many of their compounds, so one that has been made can seem unstable, most of all where that element is among its competing phases.", "r²SCAN can give a metal moments that are too large, or that the real one lacks, and can choose the wrong order."], "structure": {"cell": {"a": 10.603, "b": 4.167, "c": 8.398, "beta": 110.76}, "sites": [["Y", "2a", 0, 0, 0], ["Y", "4i", 0.3235, 0, 0.3421], ["Co", "4i", 0.3931, 0, 0.7283], ["Zn", "4i", 0.0495, 0, 0.3832], ["Zn", "4i", 0.2838, 0, 0.9454]], "relaxed_in": "r²SCAN", "starting_structure": "a calculated one from the Alexandria database"}, "values": {"anisotropy_constant_MJ_per_m3": 0.025, "anisotropy_energy_meV_per_magnetic_atom": 0.014, "easy_axis": "[0.55 0 1]", "hard_axis": "[1 0 −0.57]", "direction_is_clear_of_the_k_point_error": false, "orbital_moments_μB": {"spins along [0.55 0 1]": {"Y2": -0.008, "Co": 0.086}, "spins along b": {"Y2": 0.0, "Co": 0.08}}}, "ground_state": {"method": "r²SCAN", "program": "dft", "energy_above_hull_meV_per_atom": 116, "magnetic_order": "antiferromagnetic"}, "notes_on_the_results": {"notes": ["In the calculated order, spins are parallel out to 4.17 Å, and opposed in all of the Co–Co pairs at 4.32 Å and in all at 4.47 Å. The real crystal's pattern can be another.", "Spin–orbit coupling is added to the collinear state by second variation. In r²SCAN the spin moments within atomic spheres are Y2 ±0.04, Co ±1.63 μB.", "The easiest direction comes out as [0.55 0 1]. Spins along b cost 0.0136 meV per magnetic atom more, and along [1 0 −0.57], the hardest, 0.1078. The barrier between the first two is K = 0.0251 MJ/m³, to within about 0.0304 from the k-points and how they are summed. K is too near its error, so which direction is easier isn't settled.", "In meV per magnetic atom, the energy along b less that along [0.55 0 1] is made of +0.0341 from spin–orbit coupling in second variation with smearing, −0.0146 from removing the smearing and −0.0059 from the dipolar fields between the atoms (without a sample's shape). Half the change in each element's spin–orbit energy is Y −0.0120, Co +0.0482, Zn −0.0020. That splits what two elements cause together equally between them, and would add up to the first part if second order were exact.", "Orbital moments are means over a site's atoms, projected on orthogonalised (Löwdin) atomic orbitals, in second variation, and positive where parallel to the atom's spin.", "The dipolar part is summed over the spin density of the run without spin–orbit coupling. It leaves out each atom's field on itself, taking an atom to be all the points that lie nearest to it. With touching spheres as the atoms, it would be −0.0082 meV per magnetic atom, in place of −0.0059.", "In its projected form, r²SCAN sees the spin density only along the direction that is being tested, so a tilt of the spins away from that direction has no exchange field.", "The finest k-mesh has 6,480 points. The directions' energies are summed on it by tetrahedra, which have no smearing but converge more slowly with the k-mesh. The density, the spin and orbital moments and the elements' shares have a Gaussian smearing of 0.1 eV. The PAW data and the cutoff, of 561 eV, are the defaults of the DFT code."]}, "run_times": {"this_property": ["r²SCAN single point (9 atoms, 240 k-points, spin-polarised): 60 s on 8 vCPUs (Intel Xeon).", "NumPy and SciPy, dipolar sum over the spin density: 4 s on 8 vCPUs (Intel Xeon).", "r²SCAN single point with force-theorem magnetic anisotropy, continued from the converged state, 2 runs (9 atoms, 240 k-points, spin-polarised): 5.2 min (1,920-point k-mesh for the non-self-consistent bands) and 12 min (6,480-point k-mesh for the non-self-consistent bands) on 8 vCPUs (Intel Xeon).", "Together these used 2.5 vCPU-hours."]}}